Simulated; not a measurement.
{"property": "migration barrier of a dopant or an impurity", "host": "Nb", "host_structure": "bcc", "guest": "C", "defect": "interstitial C", "definition": "The highest point of the lowest path that was found on which the guest can travel without end in at least one direction, counted from the defect's lowest form (a form is a relaxed local minimum). As for diffusion in equilibrium, the path needn't pass through that form, though a guest that starts there has to get out of it first. The guest may take a host atom's site while that atom stays beside it (within 3.3 Å for the lowest form, unless the path has a lower one, and about 4.7 Å on the way). It leaves out the energy to form the defect, and any trapping at others.", "method": "Plane-wave PAW DFT in our DFT code, on the host's r²SCAN lattice, with the supercell fixed and all atoms free. Forms were relaxed from many starts and joined by climbing-image elastic bands, in r²SCAN at 420 eV, in 128 sites with 2×2×2 k-points. In all it took 8 relaxations and 7 bands in r²SCAN. r²SCAN's barrier is from single points on the deciding structures, at 520 eV with 4×4×4 k-points. It has no spin polarisation. There is no zero-point, thermal, spin–orbit or added dispersion term.", "known_errors": "r²SCAN missed 13 measured barriers of H, C, N and O in elemental metals by 0.18 eV on average (at worst 0.60 too high). No compound was checked. The search can miss a lower form or path. A second one, with other random starts and twice the effort, moved 3 of 97 barriers by over 0.1 eV. VASP, on the same structures, came within 0.02 eV of 18 r²SCAN barriers of closed-shell defects in hosts with a gap, on average, and 0.11 at worst.", "migration_barrier_eV": {"r2SCAN": 1.39}, "r2SCAN_barrier_is_for_travel": "in all three dimensions", "directions": {"about": "These are r²SCAN's as relaxed, and those by extent count from form A. Directions and planes are in the conventional cell, and stand for their equivalents, which together may span more dimensions than one path does. All but the lowest had a lighter search, and so are upper bounds.", "r2SCAN_barriers_by_extent_of_travel_eV": {"in all three dimensions": 1.45}}, "path": {"about": "Structures and energies here are r²SCAN's as relaxed, before the final single points, and energies count from form A. A letter stands for all of a form's copies by symmetry, and a hop may be taken either way. Up to five of the lowest forms are listed, with those on the path. Other atoms than those named may lie well off their sites.", "forms": {"A": {"r2SCAN_energy_eV": 0.0, "is": "C between the sites. Nearest to the guest are 6 Nb at 2.08 to 2.23 Å."}, "B": {"r2SCAN_energy_eV": 1.62, "is": "C between the sites. Nearest to the guest are 2 Nb at 1.99 to 2.00 Å."}}, "hops": [{"hop": 1, "between": ["A", "A"], "largest_moves": "C by 1.6 Å", "r2SCAN_energies_along_it_eV": [0.0, 0.66, 1.45, 1.06, 0.25, 0.0], "is_the_highest": true}], "a_sequence_of_hops_that_repeats": [1], "at_the_highest_saddle": "Nearest to the guest are 4 Nb at 2.07 Å."}, "r2SCAN_as_relaxed_by_sites_in_the_supercell_eV": {"128": 1.45}, "structures": {"about": "The cells are the host's r²SCAN ones. The atoms are those within 4.5 Å of the guest, in Å from it, as r²SCAN relaxed them. The saddle needn't lie beside the lowest form.", "space_group": "Im-3m (229)", "conventional_cell_ang": [[3.303, 0.0, 0.0], [0.0, 3.303, 0.0], [0.0, 0.0, 3.303]], "supercell_ang": [[0.0, 13.213, 0.0], [13.213, 0.0, 0.0], [0.0, 0.0, -13.213]], "lowest_form": ["C 0.00 0.00 0.00", "Nb 0.00 2.08 0.00", "Nb 0.00 -2.08 0.00", "Nb 1.57 0.00 -1.57", "Nb -1.57 0.00 -1.57", "Nb 1.57 0.00 1.57", "Nb -1.57 0.00 1.57", "Nb 0.00 1.66 -3.30", "Nb 0.00 -1.66 -3.30", "Nb 3.30 -1.66 0.00", "Nb 3.30 1.66 0.00", "Nb -3.31 -1.66 0.00", "Nb -3.30 1.66 0.00", "Nb 0.00 1.66 3.31", "Nb 0.00 -1.66 3.31", "Nb 1.71 -3.38 -1.70", "Nb 1.71 3.38 -1.70", "Nb -1.71 3.38 -1.70", "Nb -1.71 -3.38 -1.70", "Nb 1.70 -3.38 1.71", "Nb 1.70 3.38 1.71", "Nb -1.71 -3.38 1.71", "Nb -1.71 3.38 1.71"], "highest_saddle": ["C 0.00 0.00 0.00", "Nb -1.88 0.86 0.00", "Nb 1.88 0.86 0.00", "Nb 0.00 -0.86 -1.88", "Nb 0.00 -0.86 1.88", "Nb 0.00 2.43 -1.65", "Nb -1.65 -2.43 0.00", "Nb 0.00 2.43 1.65", "Nb 1.65 -2.43 0.00", "Nb 1.68 0.83 -3.35", "Nb -3.35 -0.83 1.68", "Nb -1.68 0.83 -3.35", "Nb -3.35 -0.83 -1.68", "Nb 3.35 -0.83 -1.68", "Nb 3.35 -0.83 1.68", "Nb -1.68 0.83 3.35", "Nb 1.68 0.83 3.35", "Nb 0.00 -4.10 1.65", "Nb 1.65 4.10 0.00", "Nb -1.65 4.10 0.00", "Nb 0.00 -4.10 -1.65"]}, "warnings_in_any_run_including_those_set_aside": {"cutoff_below_recommended": "The cutoff of 420 eV is below the recommended 500 eV."}, "run_times": ["a stretch of the search, which is many r²SCAN relaxations and elastic bands, in our DFT code (129 atoms): 4,978 s on 32 vCPUs (AMD EPYC).", "r²SCAN single point, at the higher cutoff and on the finer mesh, in our DFT code, 2 runs (129 atoms): 468 to 529 s each on 16 vCPUs (AMD EPYC)."]}